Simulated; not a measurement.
{"formula": "RbAgHgCl5", "space_group": "C2/c", "property": "Bader charges", "method": {"name": "r²SCAN+rVV10, with Bader's analysis of the density", "program": "our DFT code", "known_error": "In our tests on over 100 crystals, our DFT code's and VASP's mean charges of an element differed by 0.01 e in the median, and by about 0.3 e at most, in perchlorates, where our DFT code's match a calculation with all the electrons."}, "notes": ["Sites are numbered by element in the order of the structure's list, and are given only where an element's atoms differ by 0.05 e or more.", "A Bader charge is not an oxidation state: in a salt it's usually smaller, and in an alloy it also counts how the atoms share the space.", "Our own script averages the atoms' charges, and gives any maximum of the density on a bond between two like atoms of a non-metal or metalloid to those atoms.", "Electrons between the atoms, as in an electride, count as an atom's unless the density has a maximum there.", "The values leave out spin–orbit coupling."], "caution": "The crystal's structure or ground state is in some doubt; see the notes after the results.", "values": {"mean_charges_e": {"Rb": 0.89, "Ag": 0.82, "Hg": 0.9, "Cl": -0.52}, "charges_of_unlike_sites_e": {"Cl1": -0.49, "Cl2": -0.49, "Cl3": -0.57}, "mean_basin_volumes_Å3": {"Rb": 29.1, "Ag": 17.0, "Hg": 22.8, "Cl": 30.7}}, "structure": {"cell": {"a": 8.858, "b": 11.084, "c": 9.873, "beta": 111.08}, "sites": [["Rb", "4e", 0, 0.3593, 0.25], ["Ag", "4a", 0, 0, 0], ["Hg", "4e", 0, 0.7443, 0.25], ["Cl", "4e", 0, 0.0338, 0.25], ["Cl", "8f", 0.1342, 0.2491, 0.5868], ["Cl", "8f", 0.2306, 0.4203, 0.9457]], "relaxed_in": "r²SCAN+rVV10", "starting_structure": "a calculated one from the Alexandria database"}, "ground_state": {"method": "r²SCAN+rVV10", "program": "our DFT code", "energy_above_hull_meV_per_atom": 65, "magnetic_order": "none"}, "notes_on_the_results": {"notes": ["The remaining notes are on the crystal's structure and ground state.", "The ground state's bands, in r²SCAN+rVV10, touch or overlap only slightly, and that functional can close a real gap."]}, "run_times": {"this_property": ["Our DFT code, r²SCAN+rVV10 single point with Bader charges (16 atoms, 245 k-points): 15 s on 16 vCPUs (AMD EPYC)."]}}